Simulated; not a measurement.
{"reaction": "ZnMe(SiCl3) → ZnMe + SiCl3", "what": "Loss of SiCl3 from methyl(trichlorosilyl)zinc as a radical, in the gas", "ligands": {"Me": "methyl", "SiCl3": "trichlorosilyl"}, "about": "Each species is calculated as one uncharged molecule in vacuum, in its lowest form found, whatever its form in a real solid, liquid or vapour. Molecules are chosen to fill series, and some have never been made.", "series": ["Loss of X from ZnMeX as a radical, in the gas"], "method": {"program": "The DFT code, in Gaussian basis sets, with all electrons and scalar relativity (X2C).", "structures": "Shapes, conformers and spins were searched with the learned potential OrbMol-v2. The lowest few of each spin were then relaxed in PBE0-D3(BJ), which also gave the harmonic vibrations. That used x2c-TZVPPall on C and H, and the energies' basis on other atoms.", "energies": "Single points on those structures, each with a search for lower electronic states, in x2c-TZVPPall (quadruple zeta from K on) with added diffuse functions, and with no counterpoise correction. Open shells are unrestricted, and so is a singlet where that lowers it. Each species has the spin that is lowest in ωB97M-V, which is the main method. ωB97M(2) is a double hybrid.", "CCSD(T)": "On restricted Hartree–Fock orbitals, in x2c-TZVPPall, plus MP2's change on going to x2c-QZVPPall with added diffuse functions. Hf to Hg instead have cc-pwCVTZ-PP and cc-pwCVQZ-PP, with core potentials. The valence is correlated, with any shells just under it, and the rest is frozen. It isn't extrapolated to a complete basis.", "thermal_terms": "An ideal gas at 1 bar, of rigid rotors with PBE0-D3(BJ)'s unscaled harmonic vibrations. The entropy of modes under about 100 cm⁻¹ is damped by Grimme's formula. Only one conformer counts, so entropies and free energies of floppy molecules are rough. All the methods share these terms, and the spin–orbit shift.", "charges_and_bond_orders": "Intrinsic charges and spin populations come from the DFT code's own form of intrinsic atomic orbitals, and bond orders are Wiberg–Mayer indices in similar orbitals.", "spin_orbit_coupling": "Only degenerate radicals' first-order lowering is counted, from their PBE0 orbitals, or for a free atom from the DFT code's built-in PBE atom."}, "check_against_measurements": "On 36 measured main-group bond enthalpies (nearly all to H, halogens or alkyls, and none of them to Ga or In), ωB97M-V is off by a mean of 10 kJ/mol (3.1%), and passes the marks that were set beforehand. Its changes between like molecules are 18% off, and 40 of the 40 clear ones have the right sign. The other methods' mean errors are PBE0-D3(BJ) 4.7% on 39, r²SCAN-D4 5.4% on 39, ωB97M(2) 3.3%, CCSD(T) 3.3% on 38. Cases that the two ωB97M functionals were probably fitted to don't count for those.", "check_of_the_search": "Of 139 random reactions that were searched again, with 2.5 times the effort and other random starts, 0 of 263 species and 2 of 32 saddles came out over 4 kJ/mol lower. The largest fall in a barrier was 41 kJ/mol (13%). The reaction enthalpies moved by a mean of 0.1 kJ/mol (0.04%). That leaves out 1 whose repeat hadn't ended.", "products_less_reactants": {"enthalpy_at_298_K_kJ_per_mol": {"ωB97M-V": 303.6, "PBE0-D3(BJ)": 287.1, "r²SCAN-D4": 277.8, "ωB97M(2)": 304.7, "CCSD(T)": 308.5}, "agreement": "The 5 values agree on its sign. They span 31 kJ/mol, or 10% of ωB97M-V's.", "its_parts_kJ_per_mol": {"ωB97M-V electronic energy": 310.7, "spin–orbit shift": 0.0, "PBE0-D3(BJ) zero-point energy": -6.0, "heating to 298 K": -1.1}, "PBE0-D3(BJ)_entropy_at_298_K_J_per_mol_K": 160, "ωB97M-V_Gibbs_energy_at_1_bar_kJ_per_mol": {"298 K": 256, "500 K": 221, "700 K": 186}, "D3(BJ)_dispersion's_part_of_PBE0's_value_kJ_per_mol": 7.7}, "the_broken_bond_in_PBE0-D3(BJ)": {"ligand": "SiCl3", "distances_Å": {"Zn–Si": 2.352}, "bond_order": 0.51, "relaxed_force_constant_N_per_m": 136, "ligand's_intrinsic_charge_e": -0.52, "ligand's_Bader_charge_e": -0.29, "electronic_energy_to_part_the_unrelaxed_fragments_kJ_per_mol": 300, "their_relaxation_afterwards_kJ_per_mol": {"the rest": -3, "the ligand": -4}}, "ceilings_on_the_rate": {"method": "A rough ceiling, as no path was searched: the equilibrium constant, times the rate at which the two products would rejoin if every collision of hard spheres 5 Å across did so, and at most kT/h. A barrier to rejoining, a change of spin or the need to line up makes the real rate lower, perhaps by powers of ten. It's the forward rate alone, in the high-pressure limit, so a small molecule at a reactor's pressure can be far slower, and a surface far faster. The rates aren't checked against measurements, and an error of 10 kJ/mol changes one 8-fold at 300 °C. The methods share their entropies, whose error can be tenfold too, and isn't in the spread.", "200 °C": {"log10_of_the_rate_per_s": {"ωB97M-V": -15.2, "PBE0-D3(BJ)": -13.3, "r²SCAN-D4": -12.3, "ωB97M(2)": -15.3, "CCSD(T)": -15.7}, "spread_across_methods_in_powers_of_ten": 3.4, "in_ωB97M-V": {"set_by": "the products' parting", "ΔH_kJ_per_mol": 301, "log10_of_the_prefactor_of_exp(−ΔH/RT)_per_s": 18.1}}, "300 °C": {"log10_of_the_rate_per_s": {"ωB97M-V": -9.3, "PBE0-D3(BJ)": -7.8, "r²SCAN-D4": -6.9, "ωB97M(2)": -9.4, "CCSD(T)": -9.7}, "spread_across_methods_in_powers_of_ten": 2.8, "in_ωB97M-V": {"set_by": "the products' parting", "ΔH_kJ_per_mol": 300, "log10_of_the_prefactor_of_exp(−ΔH/RT)_per_s": 18.1}}, "400 °C": {"log10_of_the_rate_per_s": {"ωB97M-V": -5.1, "PBE0-D3(BJ)": -3.9, "r²SCAN-D4": -3.1, "ωB97M(2)": -5.2, "CCSD(T)": -5.5}, "spread_across_methods_in_powers_of_ten": 2.4, "in_ωB97M-V": {"set_by": "the products' parting", "ΔH_kJ_per_mol": 298, "log10_of_the_prefactor_of_exp(−ΔH/RT)_per_s": 18.0}}}, "species": [{"species": "ZnMe(SiCl3)", "name": "methyl(trichlorosilyl)zinc", "formula": "CH3Cl3SiZn", "spin": "singlet", "starts_relaxed": {"by the learned potential": 16, "by DFT, until clearly higher": 1}, "in_PBE0-D3(BJ)": {"bonds_to_the_centre": [{"ligand": "Me", "count": 1, "distances_Å": {"Zn–C": 1.925}, "bond_order": 0.55, "relaxed_force_constant_N_per_m": 229, "ligand's_intrinsic_charge_e": -0.56}, {"ligand": "SiCl3", "count": 1, "distances_Å": {"Zn–Si": 2.352}, "bond_order": 0.51, "relaxed_force_constant_N_per_m": 136, "ligand's_intrinsic_charge_e": -0.52}], "angles_degrees": {"C–Zn–Si": [180]}, "centre's_charge_e": {"intrinsic": 1.08, "Bader": 0.66}, "dipole_moment_D": 2.73, "highest_filled_level_eV": -7.55, "orbital_gap_eV": 6.16, "zero_point_energy_kJ_per_mol": 108.8, "entropy_at_298_K_J_per_mol_K": 414, "strongest_harmonic_infrared_bands_[cm⁻¹,km/mol]": [[154, 12], [522, 99], [556, 291], [677, 27], [3135, 12]], "atoms_Å": "Zn 0.000 0.000 0.000; C 1.421 0.883 -0.953; H 1.283 0.781 -2.031; H 1.447 1.947 -0.709; H 2.387 0.447 -0.690; Cl -2.446 -2.726 0.153; Si -1.738 -1.076 1.164; Cl -1.138 -1.736 3.021; Cl -3.355 0.163 1.473"}}, {"species": "ZnMe", "name": "methylzinc", "formula": "CH3Zn", "spin": "doublet", "⟨S²⟩_in_ωB97M-V": 0.756, "starts_relaxed": {"by the learned potential": 16, "by DFT, until clearly higher": 3}, "in_PBE0-D3(BJ)": {"bonds_to_the_centre": [{"ligand": "Me", "count": 1, "distances_Å": {"Zn–C": 2.005}, "bond_order": 0.64, "relaxed_force_constant_N_per_m": 138, "ligand's_intrinsic_charge_e": -0.57}], "centre's_charge_e": {"intrinsic": 0.57, "Bader": 0.32}, "centre's_intrinsic_spin_population": 0.57, "dipole_moment_D": 0.25, "highest_filled_level_eV": -5.12, "orbital_gap_eV": 2.98, "zero_point_energy_kJ_per_mol": 89.6, "entropy_at_298_K_J_per_mol_K": 254, "strongest_harmonic_infrared_bands_[cm⁻¹,km/mol]": [[452, 9], [1099, 5], [1432, 8], [3048, 14], [3156, 14]], "atoms_Å": "Zn 0.000 0.000 0.000; C -0.576 1.167 -1.526; H -1.552 1.592 -1.293; H -0.636 0.559 -2.429; H 0.159 1.962 -1.656"}}, {"species": "SiCl3", "name": "trichlorosilyl radical", "formula": "Cl3Si", "smiles": "Cl[Si](Cl)Cl", "spin": "doublet", "⟨S²⟩_in_ωB97M-V": 0.752}], "run_times": ["search over shapes, conformers and spins, with the learned potential OrbMol-v2, 3 runs (4 to 9 atoms): 11 to 47 s each on 4 vCPUs (AMD EPYC, Intel Xeon).", "PBE0-D3(BJ) relaxations and vibrations, in the DFT code, 3 runs (4 to 9 atoms): 45 to 353 s each on 4 vCPUs (AMD EPYC).", "single points in four functionals, with PBE0's charges and bond orders, in the DFT code, 3 runs (4 to 9 atoms): 17 to 143 s each on 4 vCPUs (AMD EPYC).", "CCSD(T) in a triple-zeta basis, and MP2 in a quadruple-zeta one, in the DFT code (9 atoms): 99 s on 16 vCPUs (AMD EPYC).", "CCSD(T) in a triple-zeta basis, and MP2 in a quadruple-zeta one, in the DFT code (5 atoms): 20 s on 4 vCPUs (AMD EPYC).", "CCSD(T) in a triple-zeta basis, and MP2 in a quadruple-zeta one, in the DFT code (4 atoms): 16 s on 8 vCPUs (AMD EPYC).", "PBE0-D3(BJ) single points of the two unrelaxed fragments, in the DFT code (5 atoms): 10 s on 4 vCPUs (AMD EPYC)."]}